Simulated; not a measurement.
{"formula": "Mo2Ir3B5", "space_group": "Imm2", "property": "orbital make-up of the electronic states", "method": {"name": "r²SCAN, with Löwdin's projections of the states", "program": "our DFT code", "known_error": "In our tests on 61 crystals, our DFT code and VASP agreed within 0.05 eV on a centre and 1 point on a share nine times in ten, but another choice of orbitals often changes a share by 10 to 60% of itself, and typically moves a centre by 0.1 eV, or by 0.3 for an early metal's d and 0.7 for a metal's p."}, "notes": ["Our DFT code projects the states on free atoms' orbitals, made orthogonal by Löwdin's method, and our own script averages over energy, so counts and shares are approximate.", "A shell's centre is the mean energy of the middle 80% of its filled states, over all its element's atoms, and its marks are the means around their 10% and 90% points. Its count includes its share of the bonds, so a formally empty shell has one too.", "Energies are from the Fermi level, and states are counted down to −12 eV, or −17 for Mo 4d and B 2p. A shell may have gaps between its marks, so its centre is a mean and needn't be a level. Weight in a distant band can pull a mark far out, and the centre too.", "Densities of states are of both spins, and are converged to about 5%, except beside narrow peaks and in dips. Those at the Fermi level are averaged over about 0.1 eV, so beside a steep edge they take in its tail.", "The rest of the states lies in shells that aren't named, such as most elements' outer s, or in no orbital, as between the atoms. Most metals' empty p shells aren't projected on, so their neighbours' counts and shares take in part of that weight.", "These states are calculated without spin–orbit coupling, which would split Ir 5d."], "structure": {"cell": {"a": 2.884, "b": 15.646, "c": 4.699}, "sites": [["Mo", "4d", 0, 0.3484, 0], ["Ir", "2a", 0, 0, 0.4976], ["Ir", "4d", 0, 0.0941, -0.0009], ["B", "2b", 0, 0.5, 0.3402], ["B", "4d", 0, 0.2202, 0.1979], ["B", "4d", 0, 0.2211, 0.8007]], "relaxed_in": "r²SCAN", "starting_structure": "a calculated one, made by putting other elements into a structure from the Materials Project or the Crystallography Open Database and relaxing it with the learned potential PET-OMat"}, "values": {"filled_shells": {"Mo 4d": {"electrons_per_atom": 5.1, "centre_eV": -3.75, "lower_mark_eV": -7.8, "upper_mark_eV": -1.0}, "Ir 5d": {"electrons_per_atom": 7.8, "centre_eV": -4.03, "lower_mark_eV": -7.0, "upper_mark_eV": -1.4}, "B 2p": {"electrons_per_atom": 2.4, "centre_eV": -5.2, "lower_mark_eV": -9.7, "upper_mark_eV": -1.8}}, "states_at_the_fermi_level_per_eV_per_atom": 0.31, "mean_states_per_eV_per_atom_in_ranges_from_the_fermi_level": {"−1.5 to 0 eV": 0.36, "−0.3 to 0 eV": 0.27, "0 to 0.3 eV": 0.37, "0 to 1.5 eV": 0.45}, "shares_at_the_fermi_level_percent": {"Ir 5d": 43, "Mo 4d": 39, "B 2p": 13, "the rest": 5}, "states_at_the_fermi_level_per_eV_per_atom_of_its_element": {"Mo 4d": 0.61, "Ir 5d": 0.45, "B 2p": 0.079}}, "ground_state": {"method": "r²SCAN", "program": "our DFT code", "energy_above_hull_meV_per_atom": 0, "magnetic_order": "none"}, "notes_on_the_results": {"notes": ["Within 1.5 eV of the Fermi level the density of states, per eV and atom and averaged over about 0.1 eV, is highest (0.58) at +1.15 eV. Within 1.5 eV of the Fermi level it is lowest (0.26) at −0.15 eV."]}, "run_times": {"this_property": ["Our DFT code, r²SCAN single point with density of states (10 atoms, 12×12×12 k-mesh, 23×23×23 k-mesh for the density of states): 2.1 min on 16 vCPUs (AMD EPYC)."]}}